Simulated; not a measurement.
{"material": "amorphous Hf₅₄Si₂₄Ti₁₁Zr₁₁ oxide", "nominal_atomic_percent": {"Hf": 18.0, "O": 66.67, "Si": 8.0, "Ti": 3.67, "Zr": 3.67}, "how_its_cells_were_made": "The learned potential PET-MAD-S 1.6 cooled 6 melts of about 100 atoms (starting temperature 4200 to 4500 K) at 92 to 98 K/ps, with its pressure corrected to DFT's, to 45% of their starting temperature, and then to 300 K in a few ps. VASP, in r²SCAN+rVV10 without spin, then relaxed each glass's atoms and volume at 0 K. Springs kept the hot anions from pairing. So fast a quench leaves more disorder than a real glass has, and the composition may really crystallise or unmix.", "cell": "Number 1 of 6. One cell's values scatter about the glass's.", "atoms_in_the_cell": {"Hf": 18, "O": 68, "Si": 8, "Ti": 4, "Zr": 4}, "structure": {"method": "A learned potential's quench, last relaxed in r²SCAN+rVV10 by our DFT code.", "cubic_cell_side_angstrom": 10.788, "positions_angstrom": {"Hf": [[7.56, 9.22, 7.65], [4.03, 4.75, 0.75], [4.34, 8.9, 8.79], [4.72, 8.29, 1.5], [9.89, 6.22, 6.98], [10.17, 1.69, 3.87], [5.07, 3.27, 6.25], [9.62, 9.41, 5.27], [9.48, 3.64, 9.21], [1.57, 4.17, 6.46], [1.54, 7.17, 4.36], [1.23, 8.97, 7.71], [0.71, 2.39, 0.8], [9.88, 10.54, 9.84], [0.92, 5.67, 1.54], [0.16, 1.51, 6.95], [6.93, 6.27, 9.8], [5.11, 8.49, 5.14]], "O": [[9.28, 10.53, 3.35], [10.05, 5.07, 2.49], [0.76, 5.93, 5.85], [9.1, 8.53, 9.66], [3.02, 10.02, 7.31], [4.57, 3.57, 2.34], [5.86, 3.48, 4.55], [9.64, 7.63, 4.35], [2.36, 5.82, 10.68], [7.29, 3.73, 2.43], [10.62, 4.37, 7.68], [4.8, 7.6, 7.11], [1.82, 5.3, 3.45], [8.47, 5.59, 5.79], [10.61, 4.16, 0.11], [5.47, 8.96, 3.26], [10.35, 1.78, 9.87], [3.48, 8.58, 10.67], [1.73, 2.36, 7.79], [4.87, 6.5, 9.54], [9.19, 5.97, 9.12], [6.54, 7.58, 0.7], [7.36, 8.62, 5.39], [8.58, 2.18, 4.95], [8.8, 8.41, 1.85], [6.59, 2.08, 6.8], [1.28, 7.61, 2.38], [4.17, 6.43, 1.77], [2.15, 1.37, 10.67], [0.33, 7.24, 8.39], [4.47, 0.07, 9.38], [2.8, 5.02, 7.69], [8.27, 10.78, 6.33], [6.3, 8.94, 9.35], [5.88, 2.07, 9.94], [7.1, 6.93, 7.82], [3.34, 7.68, 4.73], [8.17, 3.04, 0.01], [7.35, 6.52, 3.0], [4.34, 10.51, 4.99], [9.13, 2.22, 7.52], [8.32, 5.92, 0.64], [9.28, 8.31, 7.0], [10.66, 10.23, 1.13], [10.7, 10.55, 7.85], [0.8, 8.66, 5.74], [3.73, 3.67, 9.79], [4.11, 1.59, 7.06], [0.04, 0.34, 5.28], [8.04, 10.78, 8.9], [7.42, 4.26, 8.88], [6.04, 1.38, 2.89], [6.01, 4.63, 0.09], [1.12, 1.97, 2.78], [0.51, 2.81, 5.29], [2.13, 3.84, 1.39], [3.12, 9.65, 2.16], [0.15, 7.17, 0.26], [5.44, 4.89, 7.26], [9.65, 2.37, 1.97], [2.69, 7.73, 8.4], [8.29, 10.71, 0.67], [3.2, 3.61, 5.33], [5.56, 9.95, 7.04], [0.98, 9.52, 9.76], [6.01, 6.53, 5.27], [5.43, 10.33, 1.14], [3.5, 1.4, 3.28]], "Si": [[5.99, 2.99, 3.04], [4.26, 0.06, 6.57], [5.85, 6.38, 6.88], [6.74, 3.4, 10.11], [8.04, 1.63, 6.37], [9.17, 9.98, 1.82], [7.83, 7.14, 1.62], [10.1, 7.25, 9.69]], "Ti": [[4.63, 0.1, 2.93], [7.93, 6.91, 4.68], [3.13, 6.08, 9.05], [8.86, 4.03, 1.62]], "Zr": [[1.67, 9.01, 0.87], [3.36, 1.86, 9.21], [2.64, 3.2, 3.38], [6.42, 0.08, 10.32]]}}, "density": {"method": "The volume that VASP's r²SCAN+rVV10 gave after the learned potential's quench.", "known_error": "It was 4% from the measured density (root mean square) in 45 oxide glasses and dense films.", "g_per_cm3": 6.72}, "thermal_conductivity": {"method": "Calculated by the harmonic theory of Allen and Feldman, in r²SCAN+rVV10 without spin, by our plane-wave PAW DFT code. That relaxed the cell's atoms again at its volume, to 0.003 eV/Å, and found its force constants by perturbation theory, at 500 eV and Γ. They were interpolated to 4×4×4 wavevectors, with the long-ranged forces of the Born charges. A mode's diffusivity sums its couplings to the others by the heat flux, and we gave that sum's delta function a Gaussian's standard deviation of 1.2 meV, which is four spacings of the lower half of the modes. The modes have Bose–Einstein statistics, and the structure is frozen at every temperature. Anharmonicity, the long free paths of sound waves, any electrons' heat and a film's interfaces are left out.", "known_error": "It usually reads low, and it failed its check on films. For about 55 bulk oxide glasses at room temperature, it gave a median 0.8 of the measured value, and 0.65 to 1.1 for eight in ten. About a quarter of those were measured as diffusivities, which we multiplied by our own heat capacities. For 19 oxide and nitride films the median was 0.8 too, but that range was 0.5 to 1.6, and it predicted the changes between one laboratory's films no better than assuming none. In–Zn and In–Ga–Zn oxides read 0.45 to 0.75, and no oxide of Hf or Zr could be checked. Other temperatures are nearly unchecked, and the cold values can be much lower still, as Si₃N₄'s was at 100 K.", "cautions": ["Some of these results are doubtful; see the notes after them."], "at_300_k_w_per_m_k": 0.771, "along_x_y_and_z_at_300_k_w_per_m_k": [0.796, 0.748, 0.77], "by_temperature_w_per_m_k": {"100 K": 0.376, "150 K": 0.522, "200 K": 0.631, "250 K": 0.712, "300 K": 0.771, "400 K": 0.848, "500 K": 0.893, "600 K": 0.92}, "notes_on_the_results": {"cautions": ["In this cell, some interpolated modes away from Γ are imaginary, and are left out."]}}, "dielectric_response": {"method": "Perturbation theory in r²SCAN+rVV10 by our DFT code, on a shifted 2×2×2 mesh, with the ions' part from the harmonic modes at Γ. One soft mode can dominate that part in a cell.", "known_error": "These weren't themselves checked against measurements. In 356 oxide cells both constants were a median 2% above those of a method in VASP, whose static constant erred by about 25% against measured oxides. That one was 1.6 to 1.8 times too high for five of nine films with much La or Zr, and only 0.4 to 0.6 of the four highest measured constants, those of Nb₂O₅, SrTa₂O₆, LaLuO₃ and a bismuth borate.", "electronic_dielectric_constant": 4.03, "static_dielectric_constant": 20.6, "mean_born_charges_e": {"Hf": 5.0, "O": -2.33, "Si": 3.61, "Ti": 4.73, "Zr": 5.2}}, "run_times": ["r²SCAN+rVV10 relaxation, perturbation theory with a field and Allen–Feldman sums in our DFT code (102 atoms): 816 s on 16 vCPUs (AMD EPYC)."]}